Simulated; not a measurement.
{"formula": "BaMnO2Se", "space_group": "Cmcm", "property": "lattice thermal conductivity", "of": {"temperature_K": 300}, "method": {"name": "the phonons' Boltzmann equation with three-phonon, four-phonon and isotope scattering but none by spins, and wave-like tunnelling between branches, on forces from r²SCAN", "program": "The DFT code, phono3py 4.13 and FourPhonon 1.3, with our own scripts for the force constants", "known_error": "In our test of r²SCAN near 300 K on 44 crystals that are bonded in three dimensions, it lay typically 13% above single crystals' measured values and 50% above polycrystals', and one in ten was off by a factor of 2. None of those was a metal or a magnet, or held hydrogen."}, "notes": ["The crystal is taken as perfectly ordered, and any mixing of its elements on one kind of site, as in a solid solution, would usually lower the conductivity, and greatly if their masses differ widely.", "The conductivity is a mean over directions, for the perfect lattice as it is at 0 K, whether or not that survives to this temperature.", "The strongest bonds set the cubic forces' share, which says little of a loosely held atom.", "The carriers' medians are weighted by the heat that each mode carries, and that of the free path needn't be the product of the other two. These medians follow whichever modes still carry the heat, so more scattering can raise them.", "The carriers' speed along a direction is only its part that way, and the figures that name no direction are of the mean.", "Branches are counted from the lowest at each wavevector.", "The phonons' mesh has 990 wavevectors, and a listed mode's share of the heat is that of all its equivalent wavevectors together. The modes nearest Γ also stand for the longer waves that the mesh misses, so their shares, and those of the lowest frequencies, depend on the mesh.", "Tunnelling between branches is in the conductivity, and is left out of the shares of the heat and of the medians.", "The heat capacity and the diffusivity too are the vibrations' alone.", "Wavevectors q are in the reciprocal axes of the conventional cell. After ≡ comes the shortest equivalent one.", "The remaining notes are on the crystal's structure and ground state.", "r²SCAN can choose the wrong magnetic order, or give one to a crystal that really has none."], "caution": "Some of these results are doubtful; see the notes after them.", "values": {"conductivity_W_per_m_K": 8.3, "conductivity_by_axis_W_per_m_K": {"a": 6.1, "b": 2.4, "c": 16}, "isotopically_pure_conductivity_W_per_m_K": 8.4, "conductivity_in_100_nm_grains_W_per_m_K": 6.6, "conductivity_by_axis_within_one_100_nm_grain_W_per_m_K": {"a": 4.4, "b": 1.6, "c": 14}, "frequency_below_which_heat_is_carried_in_100_nm_grains_cm-1": {"50%": 92, "90%": 315}, "percent_of_heat_by_the_lowest_three_branches_in_100_nm_grains": 34, "lattice_thermal_diffusivity_mm2_per_s": 4.9, "isochoric_heat_capacity_MJ_per_m3_K": 1.68, "heat_carriers": {"median_free_path_nm": 18, "median_speed_km_per_s": 3.2, "median_lifetime_ps": 5.4, "percent_of_heat_capacity_that_carries_half_the_heat": 5.8}, "heat_carriers_along_the_best_direction": {"median_speed_km_per_s": 4.9, "median_lifetime_ps": 3.2, "percent_of_heat_capacity_that_carries_half_the_heat": 3.6}, "heat_carriers_along_the_worst_direction": {"median_speed_km_per_s": 1.5, "median_lifetime_ps": 11, "percent_of_heat_capacity_that_carries_half_the_heat": 0.78}, "frequency_below_which_heat_is_carried_cm-1": {"50%": 74, "90%": 288}, "percent_of_heat_by_frequency_cm-1": {"0 to 50": 26, "50 to 100": 32, "100 to 150": 10, "150 to 200": 6, "200 to 250": 8, "250 to 300": 7, "300 to 350": 3, "350 to 400": 1, "400 to 450": 0, "450 to 500": 1, "over 500": 4}, "percent_of_heat_by_branch": {"1": 13, "2": 15, "3": 11, "4": 9, "5": 6, "6": 2, "7 to 30": 43}, "modes_that_carry_the_most_heat": [{"branch": 1, "at": "q = (0, 1/5, 0)", "equivalent_wavevectors": 2, "frequency_cm-1": 11, "speed_km_per_s": 1.9, "lifetime_ps": 380, "percent_of_heat": 1.3}, {"branch": 3, "at": "q = (1/9, 1/5, 0)", "equivalent_wavevectors": 4, "frequency_cm-1": 35, "speed_km_per_s": 4.8, "lifetime_ps": 30, "percent_of_heat": 1.2}, {"branch": 3, "at": "q = (1/9, 0, 0)", "equivalent_wavevectors": 2, "frequency_cm-1": 32, "speed_km_per_s": 5.3, "lifetime_ps": 26, "percent_of_heat": 0.8}, {"branch": 4, "at": "q = (5/9, 1/5, 1/11)", "equivalent_wavevectors": 8, "frequency_cm-1": 70, "speed_km_per_s": 6.9, "lifetime_ps": 6.2, "percent_of_heat": 0.7}, {"branch": 3, "at": "q = (1/9, 1/5, 1/11)", "equivalent_wavevectors": 8, "frequency_cm-1": 40, "speed_km_per_s": 3.8, "lifetime_ps": 15, "percent_of_heat": 0.7}, {"branch": 2, "at": "q = (1/9, 0, 0)", "equivalent_wavevectors": 2, "frequency_cm-1": 11, "speed_km_per_s": 1.9, "lifetime_ps": 160, "percent_of_heat": 0.6}, {"branch": 4, "at": "q = (4/9, 2/5, 1/11)", "equivalent_wavevectors": 8, "frequency_cm-1": 68, "speed_km_per_s": 6.6, "lifetime_ps": 6.0, "percent_of_heat": 0.6}, {"branch": 4, "at": "q = (4/9, 1/5, 1/11)", "equivalent_wavevectors": 8, "frequency_cm-1": 68, "speed_km_per_s": 6.5, "lifetime_ps": 6.1, "percent_of_heat": 0.6}], "heat_capacity_weighted_anharmonic_linewidth_percent_of_frequency": 1.7, "cubic_forces_at_classical_thermal_displacements_percent_of_harmonic": 17, "four_phonon_percent_of_heat_carrying_phonons_scattering": 9, "tunnelling_percent_of_conductivity": 3}, "structure": {"cell": {"a": 6.229, "b": 12.213, "c": 5.433}, "sites": [["Ba", "4c", 0, 0.1302, 0.25], ["Mn", "4c", 0, 0.5194, 0.25], ["O", "8e", 0.2977, 0, 0], ["Se", "4c", 0, 0.7141, 0.25]], "relaxed_in": "r²SCAN", "starting_structure": "a calculated one from the Alexandria database"}, "ground_state": {"method": "r²SCAN", "program": "dft", "energy_above_hull_meV_per_atom": 99, "magnetic_order": "antiferromagnetic"}, "notes_on_the_results": {"notes": ["The force constants were fitted to the forces in 64 randomly displaced supercells, without the long-range forces of Born charges, which couldn't be calculated.", "The forces are those of the antiferromagnetic state that was calculated, at 0 K. Its spins then have less symmetry than the crystal, so the fit averages the force constants over their domains, and misses the harmonic forces by 4.7%. Heat that the spins carry is left out, and so is their scattering of phonons. That scattering would lower the lattice's part, above all where the spins are disordered. In our test at 300 K, MnF₂, MnO and MnTe, and NiO and Fe₂O₃ with a U, came out at 0.7 to 1.4 times their measured conductivities, but Cr₂O₃ at 3.4 times.", "The conductivity would be 11% higher without four-phonon scattering, and 7% lower in the relaxation-time approximation.", "Our own correction for the longest sound waves, which phono3py's mesh samples poorly, gives 4% of the conductivity.", "The grains' walls are taken to scatter every phonon. The conductivity in grains includes 0.25 W/(m K) of tunnelling, which was calculated again with the walls' scattering added to the modes' widths. The values by axis within one grain include tunnelling.", "By the fitted force constants, the lowest optical mode at Γ is 47 cm⁻¹, moving the atoms mostly along c, with 38% of its kinetic energy on O, 35% on Mn and 17% on Se; and the lowest mode of the waves that double the cell, at the zone-boundary point q = (1, 0, 0) ≡ (0, 1, 0), is 24 cm⁻¹, moving the atoms mostly along c, with 40% of its kinetic energy on Mn, 36% on O and 19% on Ba. Under 40 cm⁻¹ the fit can be off by tens of cm⁻¹, and can hide a weak instability. A mode can be low because its atoms are heavy, so these shares needn't show which atom is held most loosely.", "A separate calculation of its harmonic spectrum, by frozen waves, found no imaginary mode at its own wavevectors.", "The remaining notes are on the crystal's structure and ground state.", "The crystal's relaxation moved far from the starting structure.", "Without a U, the gap in r²SCAN of a compound with moments on an open d shell can be several times too narrow."]}, "run_times": {"this_property": ["Drawing of randomly displaced supercells: 2 s on 4 vCPUs (AMD EPYC).", "r²SCAN single point, 68 runs (spin-polarised): from 20 s (60 atoms, 6 k-points) to 2.4 min (100 atoms, 12 k-points) on 16 vCPUs (AMD EPYC), summing to 57 min.", "PBEsol+U single point, 4 runs (20 atoms, spin-polarised): from 10 s (18 k-points, light settings) to 19 s (24 k-points) on 4 vCPUs (AMD EPYC), summing to 58 s.", "PBEsol+U single point (20 atoms, 240 k-points, spin-polarised): 36 s on 16 vCPUs (AMD EPYC).", "PBEsol+U search for the lowest filling of the orbitals, 2 runs (20 atoms, 9 k-points, spin-polarised, light settings): 13 to 24 s each on 4 vCPUs (AMD EPYC).", "PBEsol+U relaxation, 2 runs (20 atoms, spin-polarised): 20 s (96 k-points, 2 steps) and 25 s (48 k-points, 8 steps) on 16 vCPUs (AMD EPYC).", "PBEsol+U single point with band energies, 2 runs (20 atoms, 240 k-points, spin-polarised): 39 s (bands at 40 k-points) and 73 s (bands at 169 k-points) on 16 vCPUs (AMD EPYC).", "phono3py and FourPhonon, phonon Boltzmann transport with three-phonon scattering and randomly sampled four-phonon processes, after a fit of force constants to given forces (10 atoms, 990 three-phonon q-points): 4.1 min on 16 vCPUs (AMD EPYC).", "Together these used 17 vCPU-hours."]}}